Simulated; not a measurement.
{"formula": "KLuW2O8", "space_group": "C2/c", "property": "the electronic and static permittivities, Born charges and optical vibrations at Γ", "method": {"name": "the dielectric response, starting from the crystal as relaxed in revPBE", "program": "our DFT code", "run_in": "revPBE", "as_run": ["Our DFT code calculated the response to a field and the vibrations at Γ by perturbation theory in revPBE, for the relaxed crystal."], "by_quantity": ["birefringence: revPBE, of the electrons alone, at long wavelengths; in size", "refractive index: revPBE, of the electrons alone, at long wavelengths"], "in_general": "Perturbation theory gives the electronic permittivity and, except in most magnets, the Born charges. Where it can't take the ground state's functional, another stands in. Harmonic vibrations give the ions' part. Against measurements, r²SCAN's electronic permittivity was typically 5% off (HSE06's 2%), at worst 31% high or 66% low, and the top frequency 3%. Across 120 crystals, r²SCAN's static permittivity was typically 4% off below 20, and 21% above. Our DFT code gives the electrons' response and force constants. A repeat uses VASP. Our own scripts take slopes where runs give only forces or Berry phases, impose symmetry and sum rules, find the modes, and apply Gonze and Lee's formulas."}, "notes": ["Our DFT code calculated the response to a field and the vibrations at Γ by perturbation theory in revPBE, for the relaxed crystal."], "values": {"electronic_permittivity": 4.18, "static_permittivity": 14.0, "refractive_index": 2.045, "birefringence": 0.089, "lowest_optical_vibration_at_Γ_in_cm⁻¹": 52, "highest_vibration_at_Γ_without_the_longitudinal_shift_in_cm⁻¹": 902, "highest_vibration_at_Γ_with_the_longitudinal_shift_in_cm⁻¹": 902}, "structure": {"cell": {"a": 11.027, "b": 10.433, "c": 7.715, "beta": 131.6}, "sites": [["K", "4e", 0, 0.2011, 0.25], ["Lu", "4e", 0, 0.776, 0.25], ["W", "8f", 0.1955, 0.4967, 0.2339], ["O", "8f", 0.0162, 0.3909, 0.9584], ["O", "8f", 0.1386, 0.0934, 0.7022], ["O", "8f", 0.1905, 0.4239, 0.4391], ["O", "8f", 0.208, 0.1486, 0.1152]], "relaxed_in": "revPBE", "starting_structure": "a measured one from the Crystallography Open Database"}, "notes_on_the_results": {"notes": ["Electronic permittivity ε∞, with the ions held: 3.98 along b, and from 4.23 to 4.34 in the plane of a and c, with a mean of 4.18. Well below the gap and above the vibrations, the mean gives a refractive index of 2.045, and the birefringence is 0.089.", "Born charges in e, as means over directions, with their range over an element's sites: K +1.27, Lu +4.75, W +5.51, O −2.38 to −1.90.", "Static permittivity, with the ions free and the cell held: 13.4 along b, and from 13.0 to 15.8 in the plane of a and c, with a mean of 14.0. Of the 9.85 that the ions add to the mean, 1.32 comes from the vibration at 136 cm⁻¹ (kinetic energy 54% K, 21% W, 13% Lu and 12% O), 1.25 from that at 128 cm⁻¹ (56% K, 20% Lu, 14% W and 10% O) and 0.80 from that at 261 cm⁻¹ (86% O and 14% W). The lowest vibration that adds 0.1 or more is at 96 cm⁻¹ (48% W and 43% Lu), and adds 0.54. The polar vibrations' mean frequency, weighted by what each adds and taken over inverse squares, is 158 cm⁻¹.", "Optical vibrations at Γ, without the longitudinal shift, run from 52 to 902 cm⁻¹, and number 69. The lowest one's kinetic energy is 55% Lu and 35% W, and the highest one's 96% O. With the field that a long polar wave brings, the polar vibrations reach 899 cm⁻¹ at most, so the highest frequency is still the 902 of one that isn't polar."]}, "run_times": {"this_calculation": ["Our DFT code, revPBE DFPT Γ-point phonons, permittivity and Born charges with their ground state (24 atoms, 3×3×3 k-mesh, further k-points of its own for the field's response): 48 s on 16 vCPUs (Intel Xeon)."]}}